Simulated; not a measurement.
{"formula": "CuAuS", "space_group": "Cmcm", "property": "effective masses", "method": {"name": "r²SCAN without spin–orbit coupling or phonons, as the bare bands' conductivity masses, averaged over each edge's carriers at 300 K", "program": "The DFT code and BoltzTraP2 26.3.1"}, "notes": ["A carrier's mass is the harmonic mean over directions.", "The distance to the next band is the least at one k-point, among the states within 0.1 eV of the edge.", "Spin–orbit coupling on its heavy atoms can change the masses markedly.", "Coordinates of k are in the reciprocal axes of the conventional cell.", "The remaining notes are on the crystal's structure and ground state.", "r²SCAN puts Cu's and Ag's filled d levels too high, so such a compound's gap is typically 0.6 to 1.1 eV too narrow, and can close."], "caution": "Some of these results are doubtful; see the notes after them.", "structure": {"cell": {"a": 4.121, "b": 8.576, "c": 6.991}, "sites": [["Cu", "4c", 0, 0.2377, 0.25], ["Au", "4a", 0, 0, 0], ["S", "4c", 0, 0.8218, 0.25]], "relaxed_in": "r²SCAN", "starting_structure": "a calculated one from the Alexandria database"}, "values": {"electron_mass_mₑ": 0.31, "electron_masses_by_direction_mₑ": {"along b": 0.26, "along c": 0.28, "along a": 0.42}, "electron_density_of_states_mass_mₑ": 0.48, "effective_density_of_conduction_states_at_300_K_per_cm3": 8.2e+18, "conduction_bottom_at": "near k = (0, 0.17, 0)", "distance_to_the_next_conduction_band_eV": 0.92, "hole_mass_mₑ": 1.1, "hole_masses_by_direction_mₑ": {"along b": 0.82, "along a": 0.86, "along c": 2.7}, "hole_density_of_states_mass_mₑ": 4.7, "effective_density_of_valence_states_at_300_K_per_cm3": 2.6e+20, "valence_top_at": "near k = (0.12, 0.04, 0.31)", "distance_to_the_next_valence_band_eV": 0.05}, "ground_state": {"method": "r²SCAN", "program": "dft", "energy_above_hull_meV_per_atom": 40, "magnetic_order": "none"}, "notes_on_the_results": {"notes": ["The gap of these bands, 0.89 eV, is well under HSE06's with spin–orbit coupling, 1.55, so a light band's mass is probably too light."], "on_the_method": {"known_error": "These bands' gap is far from HSE06's, which our tests don't cover, and a light band's mass can then be off by a factor of two or more."}}, "run_times": {"this_property": ["r²SCAN single point with band energies, 5 runs (6 atoms, 192 k-points): from 8 s (bands at 2 k-points) to 25 s (bands at 259 k-points) on 4 vCPUs (AMD EPYC), summing to 78 s.", "r²SCAN single point with band energies, 2 runs (6 atoms, 192 k-points, bands at 320 k-points): 7 to 8 s each on 16 vCPUs (AMD EPYC).", "BoltzTraP2, band interpolation and Boltzmann transport (6 atoms, 3 bands, 660 irreducible k-points): 58 s on 4 vCPUs (AMD EPYC).", "Together these used 13 vCPU-minutes."]}}